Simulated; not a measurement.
{"material": "LaIr₅ on CdTe(001)", "family": "metallic compounds on III–V and II–VI semiconductors", "design": {"semiconductor": "CdTe", "face": "(001)", "contact": "LaIr5"}, "name": "LaIr₅ on CdTe(001)", "semiconductor": "CdTe", "semiconductor_face": "(001)", "contact": "LaIr5", "contact_structure": "relaxed from COD 1523280", "contact_space_group": "P6/mmm", "spin": "none, so any magnetic order is left out", "terminating_element": null, "segregated_element": null, "method": "Periodic cells of alternating semiconductor and contact, each with two interfaces and its own orientation of the contact, which takes the strain. The learned potential PET-MAD chose each cell's endings and arrangement. Our DFT code then relaxed all but the semiconductor's middle in r²SCAN (PAW, 480 eV). A barrier joins r²SCAN's Fermi level to the bulk's HSE06 band edges through the electrostatic potential in that middle, with spin–orbit coupling in the valence edge. It and the interface energy are means of the cell's two interfaces. The interface energy is against the bulk semiconductor and the strained contact, whose strain energy is the learned potential's, at the chemical potentials given, which are in the middle of any range that is left free, and against the pure element for any added atoms. That with no reservoir has each cell at the potentials that favour it least, of those that the two crystals allow. A relaxation has settled once its forces are under 0.12 eV/Å and the next step promises under 0.03 eV, or once they are under 0.35 eV/Å and two steps have gained under 0.03 eV.", "check_against_measurements": {"summary": "This method failed its comparison with measurements on such contacts. Against 47 published barriers of cleanly laid contacts on III–V crystals, nearly all pure metals and two on an antimony-covered face, it was 0.30 eV off (root mean square), and 0.19 eV too low on average. The difference between two contacts on one crystal was 0.22 eV off, which is worse than the 0.17 eV of predicting none, though the difference between two semiconductors under one metal did beat that. These compounds, the ordered alloys and interface energies are unchecked. So these values are this method's, and aren't known to be a real contact's.", "properties": {}}, "notes": ["every interface is clean and at 0 K; the search lets the outer 3 to 4 Å of each crystal mix, which for a reactive metal can take up most or all of the contact, as that may be only 11 Å thick", "the search is short and can miss the lowest arrangement, and the barriers have no image lowering or band bending", "the k-mesh is shifted to leave out the zone's centre, so states at a band's very edge aren't sampled; a negative barrier means that the Fermi level lies in the band, and its size is rough", "VASP supplied the band edges' small steps from the k-mesh to the true extrema, and the spin–orbit shift", "the comparison with measurements above has no II–VI crystal; in a separate one, electron barriers on ZnS, ZnTe and CdTe were nearly 0.4 eV too low"], "caution": "Some of these results are doubtful; see the notes after them.", "electron_barrier_eV": 0.17, "hole_barrier_eV": 1.07, "hse06_band_gap_eV": 1.24, "interface_energy_J_per_m2": -0.76, "interface_energy_with_no_reservoir_J_per_m2": 0.08, "values_are": "means over the cells", "cells_without_a_result": 0, "barrier_standard_error_eV": 0.15, "barrier_standard_error_is": "from the difference between a cell's two interfaces", "chemical_potentials_against_the_elements_eV": {"Cd": -0.57, "Te": -0.57, "La": -0.94, "Ir": -0.19}, "cells": [{"contact_face": "(10-11)", "contact_strains_percent": [1.9, -6.4], "area_angstrom2": 64.6, "formula": "Cd21Ir43La14Te24", "electron_barrier_eV": 0.17, "hole_barrier_eV": 1.07, "interface_energy_J_per_m2": -0.76, "rough_electron_barriers_at_the_semiconductors_upper_and_lower_faces_from_the_field_in_its_middle_eV": [0.32, 0.03], "k_mesh": [4, 4, 1], "largest_force_eV_per_angstrom": 0.078, "relaxation_settled": true, "thickest_mixed_layer_angstrom": 1.8, "contact_atoms": 57, "contact_atoms_over_3.6_angstrom_from_the_semiconductors": 39, "structure_from_the_learned_potential": {"lattice_angstrom": [[4.639, 4.639, 0.0], [-9.278, 4.639, 0.0], [-1.866, -1.855, 41.057]], "species": ["La", "La", "Ir", "Ir", "Ir", "Ir", "Ir", "Ir", "Ir", "Ir", "Ir", "La", "La", "Ir", "Ir", "Ir", "Cd", "La", "La", "Te", "Te", "Te", "Cd", "Cd", "Te", "Te", "Te", "Cd", "Cd", "Cd", "Te", "Te", "Te", "Cd", "Cd", "Cd", "Te", "Te", "Te", "Cd", "Cd", "Cd", "Te", "Te", "Te", "Cd", "Cd", "Cd", "Te", "Te", "Te", "Cd", "Cd", "Cd", "Te", "Te", "Te", "Cd", "Cd", "Te", "Te", "La", "La", "Cd", "Te", "Ir", "Ir", "Ir", "La", "La", "Ir", "Ir", "Ir", "Ir", "Ir", "Ir", "Ir", "Ir", "Ir", "Ir", "La", "La", "Ir", "Ir", "Ir", "Ir", "Ir", "Ir", "Ir", "Ir", "La", "La", "Ir", "Ir", "Ir", "Ir", "Ir", "Ir", "Ir", "Ir", "Ir", "Ir"], "cartesian_positions_angstrom": [[1.031, 4.415, -17.512], [-3.662, 6.714, -17.414], [-1.359, 2.109, -17.479], [-6.039, 4.41, -17.394], [-6.5, 6.949, -16.156], [-1.579, 4.439, -16.123], [3.88, 4.619, -15.893], [-0.923, 6.932, -15.748], [0.3, 2.589, -15.207], [-4.405, 4.619, -15.116], [-4.58, 7.134, -14.463], [-2.502, 2.124, -14.432], [-7.274, 4.681, -14.379], [-0.007, 4.873, -14.132], [2.322, 3.547, -13.92], [-2.472, 5.768, -13.885], [-5.14, 2.671, -12.701], [-4.632, 6.974, -11.812], [0.272, 3.096, -11.73], [-2.818, 4.251, -11.664], [2.817, 5.03, -11.577], [-7.045, 4.823, -11.067], [-4.699, 4.365, -9.367], [-0.088, 0.127, -9.179], [-0.042, 2.679, -8.255], [-4.599, 6.875, -8.048], [0.025, 6.538, -8.295], [-2.402, 2.338, -6.571], [-2.097, 6.955, -6.506], [2.196, 2.326, -6.518], [-2.32, 4.639, -4.92], [-6.959, 4.639, -4.92], [2.32, 4.639, -4.92], [0.0, 0.0, -3.28], [0.0, 4.639, -3.28], [-4.639, 4.639, -3.28], [0.0, 2.32, -1.64], [0.0, 6.959, -1.64], [-4.639, 6.959, -1.64], [-2.32, 6.959, 0.0], [2.32, 2.32, 0.0], [-2.32, 2.32, 0.0], [-6.959, 4.639, 1.64], [2.32, 4.639, 1.64], [-2.32, 4.639, 1.64], [0.0, 4.639, 3.28], [-4.639, 4.639, 3.28], [0.0, 0.0, 3.28], [0.0, 6.959, 4.92], [-4.639, 6.959, 4.92], [0.0, 2.32, 4.92], [2.31, 2.137, 6.55], [-2.319, 2.347, 6.536], [-2.355, 7.104, 6.582], [-6.559, 4.643, 8.274], [-2.627, 4.691, 8.163], [2.687, 4.569, 8.129], [0.019, 4.682, 8.663], [-7.915, 4.511, 10.701], [0.138, 6.808, 10.904], [-0.144, 2.453, 11.081], [2.325, 4.603, 11.393], [-2.398, 4.716, 11.599], [-6.288, 3.524, 12.706], [-6.018, 6.885, 13.08], [0.35, 3.233, 13.636], [-4.289, 5.147, 13.985], [-1.938, 4.275, 14.305], [-4.009, 1.875, 14.311], [-8.538, 4.889, 14.349], [-2.484, 6.741, 14.976], [2.486, 3.936, 14.976], [-1.279, 1.897, 15.506], [-5.796, 4.291, 15.797], [-4.997, 6.861, 15.918], [0.038, 4.097, 16.052], [-3.069, 7.996, 17.249], [-0.777, 6.578, 16.993], [3.861, 4.473, 17.296], [1.616, 5.693, 17.38], [-2.941, 4.517, 17.218], [1.741, 2.095, 17.486], [-0.997, 2.391, 18.086], [-5.637, 4.269, 18.394], [-0.151, 4.677, 18.993], [-4.812, 6.71, 18.676], [-4.1, 2.484, 19.274], [-8.682, 4.4, 19.553], [-2.03, 3.431, 20.305], [-6.671, 5.75, 20.293], [-2.063, 6.969, 20.555], [2.565, 4.91, 20.451], [-4.301, 4.799, 20.671], [0.375, 2.46, 20.422], [-0.272, 4.793, 21.627], [-4.861, 7.284, 21.418], [-3.832, 2.521, 22.046], [-8.306, 4.86, 22.168], [-2.666, 4.788, 22.67], [2.015, 2.522, 22.459], [-0.854, 6.207, 23.825], [3.763, 3.849, 23.67]]}, "structure_relaxed_in_r2scan": {"lattice_angstrom": [[4.639, 4.639, 0.0], [-9.278, 4.639, 0.0], [-2.192, -1.796, 41.148]], "species": ["La", "La", "Ir", "Ir", "Ir", "Ir", "Ir", "Ir", "Ir", "Ir", "Ir", "La", "La", "Ir", "Ir", "Ir", "Cd", "La", "La", "Te", "Te", "Te", "Cd", "Cd", "Te", "Te", "Te", "Cd", "Cd", "Cd", "Te", "Te", "Te", "Cd", "Cd", "Cd", "Te", "Te", "Te", "Cd", "Cd", "Cd", "Te", "Te", "Te", "Cd", "Cd", "Cd", "Te", "Te", "Te", "Cd", "Cd", "Cd", "Te", "Te", "Te", "Cd", "Cd", "Te", "Te", "La", "La", "Cd", "Te", "Ir", "Ir", "Ir", "La", "La", "Ir", "Ir", "Ir", "Ir", "Ir", "Ir", "Ir", "Ir", "Ir", "Ir", "La", "La", "Ir", "Ir", "Ir", "Ir", "Ir", "Ir", "Ir", "Ir", "La", "La", "Ir", "Ir", "Ir", "Ir", "Ir", "Ir", "Ir", "Ir", "Ir", "Ir"], "cartesian_positions_angstrom": [[1.114, 4.266, -17.406], [-3.609, 6.791, -17.522], [-1.137, 2.18, -17.22], [-5.811, 4.397, -17.462], [-6.358, 6.829, -16.188], [-1.698, 4.714, -16.434], [4.034, 4.527, -15.874], [-0.703, 6.957, -15.609], [0.522, 2.226, -15.108], [-4.076, 4.535, -15.288], [-4.461, 6.987, -14.482], [-2.399, 2.081, -14.455], [-7.056, 4.524, -14.414], [0.06, 4.627, -14.373], [2.475, 3.499, -13.943], [-2.281, 5.65, -13.897], [-5.017, 2.309, -12.502], [-4.513, 6.984, -11.836], [0.329, 2.934, -11.894], [-2.818, 4.151, -11.705], [2.758, 4.936, -11.587], [-7.012, 4.862, -11.088], [-4.653, 4.391, -9.396], [-0.096, 0.128, -9.257], [-0.046, 2.665, -8.264], [-4.599, 6.895, -8.053], [0.02, 6.559, -8.284], [-2.376, 2.331, -6.595], [-2.117, 6.96, -6.524], [2.183, 2.321, -6.548], [-2.32, 4.639, -4.92], [-6.959, 4.639, -4.92], [2.32, 4.639, -4.92], [0.0, 0.0, -3.28], [0.0, 4.639, -3.28], [-4.639, 4.639, -3.28], [0.0, 2.32, -1.64], [0.0, 6.959, -1.64], [-4.639, 6.959, -1.64], [-2.32, 6.959, 0.0], [2.32, 2.32, 0.0], [-2.32, 2.32, 0.0], [-6.959, 4.639, 1.64], [2.32, 4.639, 1.64], [-2.32, 4.639, 1.64], [0.0, 4.639, 3.28], [-4.639, 4.639, 3.28], [0.0, 0.0, 3.28], [0.0, 6.959, 4.92], [-4.639, 6.959, 4.92], [0.0, 2.32, 4.92], [2.307, 2.189, 6.565], [-2.324, 2.326, 6.559], [-2.347, 7.055, 6.599], [-6.597, 4.652, 8.236], [-2.597, 4.661, 8.179], [2.711, 4.577, 8.181], [0.035, 4.621, 8.789], [-7.997, 4.462, 10.652], [0.143, 6.826, 10.925], [-0.127, 2.485, 11.199], [2.31, 4.659, 11.467], [-2.419, 4.752, 11.684], [-6.299, 3.612, 12.689], [-6.241, 6.946, 13.31], [0.253, 3.226, 13.782], [-4.373, 5.234, 14.088], [-2.056, 4.258, 14.38], [-4.142, 1.965, 14.389], [-8.645, 4.765, 14.436], [-2.465, 6.766, 14.979], [2.3, 4.07, 15.204], [-1.36, 1.917, 15.6], [-5.84, 4.332, 15.907], [-5.179, 6.907, 16.019], [-0.167, 4.114, 16.207], [-3.151, 7.961, 17.237], [-0.825, 6.656, 17.128], [3.864, 4.538, 17.411], [1.534, 5.615, 17.371], [-3.076, 4.647, 17.351], [1.622, 2.092, 17.598], [-1.193, 2.495, 18.142], [-5.825, 4.257, 18.573], [-0.222, 4.695, 19.084], [-4.915, 6.723, 18.784], [-4.128, 2.538, 19.316], [-8.598, 4.335, 19.638], [-2.073, 3.483, 20.507], [-6.7, 5.827, 20.54], [-2.06, 6.838, 20.688], [2.562, 4.844, 20.426], [-4.362, 4.768, 20.745], [0.228, 2.289, 20.353], [-0.05, 4.558, 21.716], [-4.813, 7.319, 21.434], [-3.936, 2.383, 22.012], [-8.49, 4.95, 22.246], [-3.023, 4.62, 22.958], [1.538, 2.774, 22.562], [-1.069, 6.022, 23.686], [3.59, 3.728, 23.689]]}}], "notes_on_the_results": {"notes": ["in cell 1 the two interfaces together are rich in the semiconductor's anions, as the search could choose among a face's endings and add atoms; a real contact with fewer to draw on could have another barrier", "at electron barriers under 0.12 eV the Fermi level is inside r²SCAN's own conduction band, whose electrons may hold the barrier up", "in its cell the two crystals have mixed, so the interface isn't abrupt: the barrier there is that of the mixed layer found, and not of the contact's own crystal and face, and the interface energy includes the heat of that reaction, as far as this thin cell and short search let it go", "the search could add or remove atoms at the chemical potentials given, as if from a reservoir, and the interface energy includes what that gained; had the two crystals been their only source, with pure elements left over, the same cells would give 0.08 J/m², or less if those elements reacted in turn", "the calculated gap is 0.2 to 0.4 eV narrower than the measured one"]}, "run_times": ["structure search with the learned potential PET-MAD (102 atoms): 515 s on 16 vCPUs (AMD EPYC).", "r²SCAN relaxation in our DFT code (102 atoms): 447 s on 16 vCPUs (Intel Xeon).", "r²SCAN single point in our DFT code (102 atoms): 843 s on 16 vCPUs (AMD EPYC)."]}